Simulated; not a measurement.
{"material": "amorphous Al₀.₅Si₀.₅O₁.₂₇N₀.₃₂ on GaN", "family": "amorphous insulators on GaN and silicon carbide", "design": {"channel": "GaN", "host": "Al", "guest": "Si", "share": 0.5, "nitrogen": 0.2}, "what": "band alignment of amorphous Al₀.₅Si₀.₅O₁.₂₇N₀.₃₂ on GaN(0001)", "method": "The line-up is the mean of 10 stacks in r²SCAN, and the insulator's edges are the median of 6 vibrating cells in dielectric-dependent PBE0. All were quenched with the learned potential PET-MAD. The channel's edges are HSE06's, with spin–orbit coupling. The code is our DFT code, but for the channel's lattice and spin–orbit shift and the permittivity, which are VASP's. The interfaces are abrupt, with no interlayer. A stack has a gap if r²SCAN gives it over 0.3 eV at its one k-point. The others are averaged in, and the barriers are unsound if they are the majority. The optical permittivity is from r²SCAN in VASP.", "check_against_measurements": {"summary": "Barriers for holes were compared with 18 photoemission values from three groups, mostly of simple oxides on GaN. A change of insulator within one group's values was 0.63 eV off, against 1.03 eV for predicting no change, but among the metal oxides alone it was hardly better than predicting no change. Barriers for electrons failed the same check (1.6 eV off, no better than no change), and oxynitrides, the interface's own dipole and the other properties are unchecked.", "properties": {"barrier for holes": {"bar": "missed, with an error in a change of 0.63 eV, where 0.5 was allowed and predicting no change gives 1.03", "least_change_taken_as_resolved": "0.65 eV"}}, "failed": {"barrier for electrons": "an error in a change of 1.63 eV, against a bar of 0.50 and 1.60 for predicting no change"}}, "known_limit": "Against 12 measured cases on GaN and SiC, ten of this method's conduction edges were within about 0.8 eV, as often high as low. MgO's was about 3 eV too low, and that of an oxide of Al and Ti 1.5 eV too high. So a change in the barrier for electrons between insulators was no better than predicting none.", "caveats": ["By our own rule, a cell is partly crystallised if its cations' strongest Bragg peak is over half a perfect crystal's. Glassy ones have 0.15 to 0.4 of it, and some lie between.", "The hybrid's gaps of these glasses can miss those of real films by about 2 eV either way. Silica's is 9.9 eV against a measured 8.9 (Afanas'ev and Stesmans, 2000), and MgO's barriers on GaN are 2.3 eV for holes and 0.1 for electrons, against a measured 1.2 and 2.8 (Supardan and colleagues, 2019)."], "against_photoemission": "This very pair wasn't compared. In the check's Al₂O₃ on GaN, the insulator's conduction edge over the channel's valence edge is 0.13 eV above the median of 3 series of measurements (whose values span 0.8 eV), and the barrier for holes is within 0.1 eV of the median of 2 series of measurements (whose values span 0.8 eV). In the check's Al₀.₆₄Ti₀.₃₆O₁.₆₈ on GaN, the insulator's conduction edge over the channel's valence edge is 1.55 eV above one group's measured value, and the barrier for holes is 0.66 eV above one group's measured value. In the check's SiO₂ on GaN, the barrier for holes is within 0.1 eV of the median of 2 series of measurements (whose values span 1.2 eV). Nitrogen moves the valence edge, and this design may miss by another amount.", "percent_of_stacks_with_a_gap": 70.0, "channel_gap_ev": 3.154, "values": {"electron_barrier_ev": 3.084, "hole_barrier_ev": 0.653, "insulator_gap_ev": 6.891, "density_g_cm3": 2.522, "optical_permittivity": 2.599}, "standard_errors_of_sampling": {"electron_barrier_ev": 0.227, "hole_barrier_ev": 0.235, "insulator_gap_ev": 0.218, "density_g_cm3": 0.021, "optical_permittivity": 0.027}, "partly_crystallised_but_counted_with_the_rest": {"stacks": "0 of 10", "cells_of_the_glass": "0 of 6"}, "definitions": "The barrier for holes is the channel's valence edge less the insulator's, and that for electrons is the insulator's conduction edge less the channel's. By our own rule, the glass's valence edge passes over one filled level for every 20 anions, which in oxides usually puts it 0.2 to 0.7 eV under the highest, and with nitrogen can put it further. Its conduction edge passes over up to as many empty levels that are spread over fewer than ten atoms.", "run_times": ["r²SCAN and HSE06 on the channel's crystal in our DFT code (4 atoms): 11 s on 16 vCPUs (Intel Xeon).", "melt, quench and vibrations of the glass with PET-MAD, 6 runs (124 atoms): 2,225 to 3,241 s each on 4 vCPUs (AMD EPYC).", "r²SCAN relaxation of the glass in our DFT code, 6 runs (124 atoms): 115 to 308 s each on 16 vCPUs (AMD EPYC, Intel Xeon).", "levels of the glass in our DFT code, once with HSE06 and twice with dielectric-dependent PBE0, 6 runs (124 atoms): 202 to 381 s each on 16 vCPUs (AMD EPYC, Intel Xeon).", "melt and quench of the insulator on the channel with PET-MAD, 10 runs (306 atoms): 886 to 4,164 s each on 16 vCPUs (AMD EPYC, Intel Xeon).", "r²SCAN relaxation of the stack in our DFT code, 10 runs (396 atoms): 277 to 1,438 s each on 16 vCPUs (AMD EPYC, Intel Xeon)."]}